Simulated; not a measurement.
{"formula": "NaTlPuF6", "space_group": "P-31c", "property": "magnetic ground state among collinear orders", "method": {"name": "r²SCAN", "program": "dft", "known_error": "On compounds of Ce, Yb and the actinides in our tests, it told rightly whether a magnet has a net moment or is an antiferromagnet in 29 of 41, and gave moments to 30 of 43 that have no magnetic order."}, "notes": ["The moments are spins alone, and a site's is that within a sphere whose radius is about 0.4 of its atom's shortest bond.", "The values with spin–orbit coupling rest on a further run, with no atom moved and the spins started along c. All the others leave it out. A small change in an actinide's spin doesn't show that the coupling matters little.", "A partly filled 5f shell has several states in r²SCAN, and a calculation can end in one that is up to 0.1 eV per atom above the lowest, with another gap and another ranking of the magnetic orders.", "The moments on plutonium are the spins alone, without the orbital moment, which opposes the spin and is usually as large or larger. The real moments on plutonium, and their order, may be quite different, or they may vanish.", "r²SCAN puts the filled 5f levels of plutonium too high and the empty ones too low, so the real gap may be much wider than r²SCAN's, as it was by 1.5 to 2 eV in our tests of three dioxides.", "With spin–orbit coupling a gap in r²SCAN is usually too narrow, so it needn't be nearer the real one than the gap without."], "caution": "Some of these results are doubtful; see the notes after them.", "structure": {"cell": {"a": 6.065, "c": 11.228}, "sites": [["Na", "2c", "1/3", "2/3", 0.25], ["Tl", "2b", 0, 0, 0], ["Pu", "2d", "2/3", "1/3", 0.25], ["F", "12i", 0.0177, 0.3801, 0.6477]], "relaxed_in": "r²SCAN", "starting_structure": "a calculated one from the Alexandria database"}, "values": {"magnetic_order": "ferromagnetic", "kind_of_order_is_decided_in_this_method": false, "net_moment_μB_per_formula_unit": 4.0, "magnetisation_T": 0.26, "site_moments_μB": {"Pu": 3.51}, "with_spin_orbit": {"sizes_of_spin_moments_μB": {"Pu": 3.36}, "net_spin_moment_μB_per_formula_unit": 3.86}, "without_it_on_the_same_k_points": {"sizes_of_spin_moments_μB": {"Pu": 3.51}, "net_spin_moment_μB_per_formula_unit": 4.0}, "list_of_orders_from_another_structure_or_filling": [{"order": "spins opposed in 2/3 of the Pu–Pu pairs at 6.06 Å and 2/3 at 6.62 Å", "energy_meV_per_magnetic_atom": -124}, {"order": "spins opposed in 2/3 of the Pu–Pu pairs at 6.06 Å and half at 6.62 Å", "energy_meV_per_magnetic_atom": -124}, {"order": "spins opposed in 2/3 of the Pu–Pu pairs at 6.06 Å and 1/3 at 6.62 Å", "energy_meV_per_magnetic_atom": -124}, {"order": "spins opposed in none of the Pu–Pu pairs at 6.06 Å and half at 6.62 Å", "energy_meV_per_magnetic_atom": 0.0}, {"order": "parallel spins", "energy_meV_per_magnetic_atom": 0}]}, "ground_state": {"method": "r²SCAN", "program": "dft", "energy_above_hull_meV_per_atom": 82}, "notes_on_the_results": {"notes": ["By their coarse meshes of k-points, the list's energies can be several meV off.", "The magnetic order is undecided, since the lowest states are too close to rank with confidence. One of them has opposed spins and no net moment, and the values are for another.", "This is the lowest state found from six collinear starts. The list's distances and energies, per Pu, are from rougher runs with fewer k-points, on the structure to which parallel spins first relaxed. With the two compared states relaxed and with the full k-points, the best other state (spins opposed in none of the pairs at 6.06 Å and all at 6.62 Å) lies within 0.1 meV per Pu of it. The list leaves out further states, from 0.0 up.", "Parallel spins gain 143 meV per Pu by a distortion that changes the crystal's symmetry, to which an opposed order led, and the comparison allows for that. Much of that gain may come from another filling of the f orbitals, and not from the atoms' moves.", "A distortion to a lower symmetry strains the crystal by up to 1.8% and shifts atoms by up to 0.06 Å, which is averaged out in the structure that is given.", "The list is from before parallel spins gained 143 meV per Pu, so its differences hold much of that gain, and aren't couplings of the spins."]}}